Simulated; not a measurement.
{"formula": "Sc2RuIn", "space_group": "P4/mmm", "property": "core-level shift in X-ray photoemission", "of": {"line": "Sc 2p", "reference": "scandium, in space group 194"}, "method": {"name": "r²SCAN without spin–orbit coupling, with a core electron lifted to the Fermi level on one atom in a supercell of 32 atoms, and the valence electrons relaxed (ΔSCF). Our own script subtracts the reference crystal's result", "program": "VASP 6.6.1", "known_error": "In our tests on 43 lines of metals it missed the measured shifts by 0.3 eV on average, and Pd's and Pt's in intermetallics were about 0.6 too high."}, "notes": ["A positive shift is a higher binding energy than the reference's. The initial-state part is from the level's depth in the ground state, and the screening part is positive where the hole is screened less well than in the reference. Satellites, vibrations and surfaces are left out.", "The level's depth is from the crystal's own cell, and the screening part from two runs of the supercell with the same settings, with the hole and without. There the hole's atom is a species of its own, and the others may have softer PAW files.", "The reference was calculated at its measured structure."], "structure": {"cell": {"a": 3.297, "c": 7.113}, "sites": [["Sc", "2g", 0, 0, 0.2117], ["Ru", "1c", 0.5, 0.5, 0], ["In", "1d", 0.5, 0.5, 0.5]], "relaxed_in": "r²SCAN", "starting_structure": "a measured one from the Crystallography Open Database"}, "values": {"binding_energy_from_the_fermi_level_eV": 398.55, "binding_energy_shift_eV": 0.25, "initial_state_part_eV": -0.17, "screening_part_eV": 0.43, "counted_from": "the Fermi level", "reference_counted_from": "the Fermi level"}, "ground_state": {"method": "r²SCAN", "program": "our DFT code", "energy_above_hull_meV_per_atom": 0, "magnetic_order": "none"}, "run_times": {"this_property": ["VASP, r²SCAN ground state with its core levels, 2 runs: 26 s (2 atoms, 5,200 k-points) and 1.8 min (4 atoms, 2,700 k-points) on 16 vCPUs.", "VASP, r²SCAN ΔSCF core-level binding energy from a ground state and a core-hole run, 2 runs: 6.7 min (32 atoms, 75 k-points) and 11 min (36 atoms, 48 k-points) on 16 vCPUs (Intel Xeon).", "Together these used 5.3 vCPU-hours.", "Its runs, timed or not, include those on its reference."]}}